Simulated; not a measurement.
{"formula": "KRuCl6", "space_group": "R-3", "property": "refractive index and optical absorption", "method": {"name": "r²SCAN+rVV10 by independent particles, moved to HSE06's gap, without excitons, local fields, phonons or spin–orbit coupling", "program": "dft", "known_error": "We have no test on magnets, and in our tests on 54 other crystals with direct gaps over 1.2 eV, it missed the refractive index measured below the gap by 3% on average."}, "notes": ["In a magnet one shift for all transitions is crude, and those within an ion's own shell, which colour many such crystals, are missing.", "The onsets share the error of HSE06's gap. In our one test on a magnet of a 4d or 5d metal HSE06's gap was about 2 eV wider than the measured one, and in 44 magnetic insulators of 3d metals it missed by 0.7 eV on average.", "The remaining notes are on the crystal's structure and ground state.", "Without a U, the gap in r²SCAN+rVV10 of a compound with moments on an open d shell can be several times too narrow.", "r²SCAN+rVV10 can choose the wrong magnetic order, or give one to a crystal that really has none."], "caution": "The crystal's structure or ground state is in some doubt; see the notes after the results.", "structure": {"cell": {"a": 9.122, "c": 8.176}, "sites": [["K", "3a", 0, 0, 0], ["Ru", "3b", 0, 0, 0.5], ["Cl", "18f", 0.0533, 0.2264, 0.6643]], "relaxed_in": "r²SCAN+rVV10", "starting_structure": "a calculated one, made by putting other elements into a structure from the Materials Project or the Crystallography Open Database and relaxing it with the learned potential PET-OMat"}, "values": {"refractive_index_at_long_wavelengths": 2.45, "electronic_permittivity": 6.01, "refractive_index_at_589_nm": 2.81, "refractive_index_at_589_nm_by_polarisation": {"across c": 2.75, "along c": 2.97}, "birefringence_at_long_wavelengths": 0.055, "birefringence_at_589_nm": 0.228, "abbe_number": null, "onset_of_direct_absorption_at_1_per_μm_eV": 1.84, "onset_above_band_gap_eV": 0.03, "onset_of_direct_absorption_at_10_per_μm_eV": 1.88, "direct_absorption_at_589_nm_per_μm": 30, "efficiency_of_an_ideal_solar_cell_0.5_μm_thick_by_direct_absorption_percent": 25.8}, "ground_state": {"method": "r²SCAN+rVV10", "program": "dft", "energy_above_hull_meV_per_atom": 1, "magnetic_order": "antiferromagnetic"}, "notes_on_the_results": {"notes": ["Every transition is moved up by 0.80 eV, which makes the least direct gap 1.84 eV, as in HSE06. The band gap in HSE06 is 1.81 eV, and without phonons nothing is absorbed between the two.", "The transition across r²SCAN+rVV10's least direct gap is forbidden or nearly so: its Kane energy 2|p|²/m is under 0.01 eV. The first transition at that point whose mean Kane energy is 1 eV or more lies 2.78 eV higher. But absorption is strong just above that gap, so the transition across the least direct gap doesn't describe the edge.", "Up to 9 eV, the mean ε₂, smoothed by 0.1 eV, has peaks of 9.1 at 2.1 eV, 4.6 at 4.7 eV and 4.7 at 6.5 eV.", "Light of 589 nm lies above the direct gap, so the index there is the real part of a complex one, which we haven't tested and which can change fast with the wavelength. The mean index doesn't rise from 656 nm to 486, where it is 3.98 and 1.99, so it has no Abbe number.", "Sunlight (AM1.5G) offers 19.3 mA/cm² above the band gap of 1.81 eV, of which a film 500 nm thick on a mirror, with no reflection at its front, absorbs 18.5. With only the radiative loss of a perfect absorber with that gap, a film's efficiency would be 25.8%.", "The remaining notes are on the crystal's structure and ground state.", "The ground state leaves out spin–orbit coupling, which is strong on Ru, and can change or remove the moments, and with them the order and any gap."]}, "run_times": {"this_property": ["HSE06 single point with band energies (16 atoms, 3×3×3 k-mesh, bands at 4 k-points, spin-polarised): 83 s on 16 vCPUs (Intel Xeon).", "r²SCAN+rVV10 single point with independent-particle optics (16 atoms, 5×5×5 k-mesh, 149 bands, k·p interpolation between the k-points, spin-polarised): 54 s on 16 vCPUs (Intel Xeon).", "r²SCAN+rVV10 single point with independent-particle optics (16 atoms, 5×5×5 k-mesh, 1 k-point for the optics, 34 empty bands, spin-polarised): 35 s on 16 vCPUs (Intel Xeon).", "Together these used 46 vCPU-minutes."]}}